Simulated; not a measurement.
{"formula": "GaRhS3", "space_group": "Pnma", "property": "large polarons", "method": {"name": "r²SCAN, by Fröhlich's model and Feynman's solution of it, from the band masses, the Born charges and the vibrations at Γ", "program": "dft", "known_error": "In our tests on six simple semiconductors and halides, the electrons' coupling lay within 20% of the value that follows from measurements in five (listed by Devreese, arXiv:cond-mat/0004497) and was half of it in CuCl (whose measured phonon we took from memory), and holes, edges of d or f bands and compounds of Pb, Bi or Po weren't tested."}, "notes": ["Masses are in electron masses, at the polar phonons' energy from each band edge, and α is the Fröhlich coupling. The model leaves out short-range forces, which can trap a carrier whatever its α.", "Here k is in the reciprocal vectors of the cell that is given.", "The remaining notes are on the crystal's structure and ground state.", "The gap in r²SCAN is typically 20 to 30% too narrow, by our tests."], "structure": {"cell": {"a": 9.698, "b": 3.613, "c": 11.928}, "sites": [["Ga", "4c", 0.2435, 0.25, 0.204], ["Rh", "4c", 0.4058, 0.25, 0.8928], ["S", "4c", 0.2586, 0.25, 0.3941], ["S", "4c", 0.3997, 0.25, 0.6901], ["S", "4c", 0.4351, 0.25, 0.0913]], "relaxed_in": "r²SCAN", "starting_structure": "a guess, made by putting other elements into another crystal's structure, and relaxing or resizing it with learned potentials"}, "values": {"electron_frohlich_coupling": null, "electron_polaron_binding_meV": null, "electron_polaron_mass_m_e": null, "hole_frohlich_coupling": 0.66, "hole_polaron_binding_meV": 20, "hole_polaron_mass_m_e": 1.5, "mean_longitudinal_polar_phonon_meV": 29}, "ground_state": {"method": "r²SCAN", "program": "dft", "energy_above_hull_meV_per_atom": 0, "magnetic_order": "none"}, "notes_on_the_results": {"notes": ["ε∞ is 7.73 and ε₀ is 9.63, and 1/ε∞ − 1/ε₀, as a mean over directions, is 0.0260. The longitudinal polar modes that screen most lie between 15 and 50 meV. One mean stands for them only roughly.", "Electrons, at a point near k = (0.44, 0.25, 0): the conductivity mass is 0.95, and α uses ⟨√m⟩² = 1.2, over 2 bands. Summed over the polar modes, α is 0.63, and with a mean phonon of 29 meV the length √(ħ/2mω) is 10.6 Å. The polaron is bound by 18.7 meV, and its mass is 1.1. With the band's anisotropy, the coupling is taken to add to the polaron's mass as α = 0.74 would in a round band. By direction and band, the masses run from about 0.52 to 8.5 or more, so one mass stands for them only roughly. None of these numbers for the electrons counts as a value, since in r²SCAN another valley at Γ, or a flat stretch of the band, lies within 0.05 eV of their edge, and the model leaves that out.", "Holes, at Γ: the conductivity mass is 1.3, and α uses ⟨√m⟩² = 1.4. Summed over the polar modes, α is 0.66, and with a mean phonon of 30 meV the length √(ħ/2mω) is 9.5 Å. The polaron is bound by 19.7 meV, and its mass is 1.5. With the band's anisotropy, the coupling is taken to add to the polaron's mass as α = 0.82 would in a round band. By direction and band, the masses run from about 0.74 to 3.8 or more, so one mass stands for them only roughly. Another valley at a point near k = (0.5, 0.19, 0.5), 0.08 eV further from the gap, is left out."]}, "run_times": {"this_property": ["r²SCAN DFPT Γ-point phonons, permittivity and Born charges with their ground state (20 atoms, 40 k-points, further k-points of its own for the field's response): 86 s on 16 vCPUs (AMD EPYC).", "r²SCAN single point with band energies, 2 runs (20 atoms, 24 k-points): 12 s (bands at 56 k-points) and 28 s (bands at 197 k-points) on 16 vCPUs (AMD EPYC).", "r²SCAN single point with band energies, 7 runs (20 atoms, 24 k-points): from 11 s (bands at 1 k-point) to 16 s (bands at 11 k-points) on 4 vCPUs (AMD EPYC), summing to 89 s.", "Together these used 40 vCPU-minutes."]}}